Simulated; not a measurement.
{"formula": "Nb7Ru", "space_group": "I4/mmm", "property": "electric field gradients and quadrupole couplings", "method": {"name": "r²SCAN", "program": "dft", "known_error": "In our tests on 74 crystals, 83 quadrupole couplings of various elements lay typically 10% from the measured ones, and within 25% four times in five, though small ones can be far off."}, "notes": ["The gradients are for atoms at rest. Vzz is the tensor's principal value of largest size. A coupling is the size of eQVzz/h, for the isotope's tabulated quadrupole moment Q (Stone, IAEA, INDC(NDS)-0833, 2021). A site's number counts its element's sites in the structure's order."], "caution": "Some of these results are doubtful; see the notes after them.", "structure": {"cell": {"a": 4.6, "c": 13.104}, "sites": [["Nb", "2a", 0, 0, 0], ["Nb", "4e", 0, 0, 0.2469], ["Nb", "8g", 0, 0.5, 0.1221], ["Ru", "2b", 0, 0, 0.5]], "relaxed_in": "r²SCAN", "starting_structure": "a calculated one from the Alexandria database"}, "values": {"sites": {"Nb1": {"Vzz_1e21_V_per_m2": -4.65, "asymmetry": 0.0, "Vzz_axis": "along c", "isotope": "93Nb", "quadrupole_coupling_size_MHz": 36.0, "highest_NQR_line_MHz": 5.99}, "Nb2": {"Vzz_1e21_V_per_m2": 2.8, "asymmetry": 0.0, "Vzz_axis": "along c", "isotope": "93Nb", "quadrupole_coupling_size_MHz": 21.7, "highest_NQR_line_MHz": 3.62}, "Nb3": {"Vzz_1e21_V_per_m2": -1.74, "asymmetry": 0.84, "Vzz_axis": "at right angles to c", "isotope": "93Nb", "quadrupole_coupling_size_MHz": 13.5, "highest_NQR_line_MHz": 2.12}, "Ru": {"Vzz_1e21_V_per_m2": 1.87, "asymmetry": 0.0, "isotope": "101Ru", "quadrupole_coupling_size_MHz": 20.8, "highest_NQR_line_MHz": 6.23}}}, "ground_state": {"method": "r²SCAN", "program": "dft", "energy_above_hull_meV_per_atom": 0, "magnetic_order": "none"}, "notes_on_the_results": {"notes": ["By Löwdin's projections, Nb1's d orbitals hold 4.44 electrons, and dxy + dx²−y² − (dxz + dyz)/2 − dz² is 0.00, with z along the axis of Vzz; Nb2's d orbitals hold 4.36 electrons, and dxy + dx²−y² − (dxz + dyz)/2 − dz² is 0.00, with z along the axis of Vzz; Nb3's d orbitals hold 4.29 electrons, and dxy + dx²−y² − (dxz + dyz)/2 − dz² is +0.13, with z along the axis of Vzz. These counts move charge from anions to cations, so they compare only between sites with like neighbours, and to about 0.03 electron. A positive imbalance makes Vzz more positive, but uneven p orbitals, which aren't counted, often outweigh it.", "At Ru, a coarser mesh of k-points may change the gradient by up to a quarter, or by 0.04 × 10²¹ V/m² where it is small.", "Where the asymmetry is near 1, Vzz's sign and axis say little."]}, "run_times": {"this_property": ["r²SCAN single point with electric field gradients (8 atoms, 3,087 k-points): 9 s on 16 vCPUs (AMD EPYC).", "r²SCAN single point with electric field gradients (8 atoms, 1,600 k-points): 17 s on 4 vCPUs (AMD EPYC).", "r²SCAN single point (8 atoms, 800 k-points): 14 s on 4 vCPUs (AMD EPYC).", "Together these used 4.5 vCPU-minutes."]}}